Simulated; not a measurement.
{"formula": "Mg3NiGa3", "space_group": "C2/m", "property": "orbital make-up of the electronic states", "method": {"name": "r²SCAN, with Löwdin's projections of the states", "program": "our DFT code", "known_error": "In our tests on 61 crystals, our DFT code and VASP agreed within 0.05 eV on a centre and 1 point on a share nine times in ten, but another choice of orbitals often changes a share by 10 to 60% of itself, and typically moves a centre by 0.1 eV, or by 0.3 for an early metal's d and 0.7 for a metal's p."}, "notes": ["Our DFT code projects the states on free atoms' orbitals, made orthogonal by Löwdin's method, and our own script averages over energy, so counts and shares are approximate.", "A shell's centre is the mean energy of the middle 80% of its filled states, over all its element's atoms, and its marks are the means around their 10% and 90% points. Its count includes its share of the bonds, so a formally empty shell has one too.", "Energies are from the Fermi level, and states are counted down to −12 eV, or −17 for Ga 4s and Ga 4p. A shell may have gaps between its marks, so its centre is a mean and needn't be a level. Weight in a distant band can pull a mark far out, and the centre too.", "Densities of states are of both spins, and are converged to about 5%, except beside narrow peaks and in dips. Those at the Fermi level are averaged over about 0.1 eV, so beside a steep edge they take in its tail.", "The rest of the states lies in shells that aren't named, such as most elements' outer s, or in no orbital, as between the atoms. Most metals' empty p shells aren't projected on, so their neighbours' counts and shares take in part of that weight."], "structure": {"cell": {"a": 9.661, "b": 4.042, "c": 13.499, "beta": 108.68}, "sites": [["Mg", "4i", 0.0239, 0, 0.3846], ["Mg", "4i", 0.1029, 0, 0.9172], ["Mg", "4i", 0.2461, 0, 0.2394], ["Ni", "4i", 0.2606, 0, 0.6065], ["Ga", "4i", 0.353, 0, 0.4599], ["Ga", "4i", 0.3856, 0, 0.9215], ["Ga", "4i", 0.4654, 0, 0.7603]], "relaxed_in": "r²SCAN", "starting_structure": "a calculated one from the Alexandria database"}, "values": {"filled_shells": {"Ni 3d": {"electrons_per_atom": 9.0, "centre_eV": -1.94, "lower_mark_eV": -3.1, "upper_mark_eV": -1.0}, "Ga 4s": {"electrons_per_atom": 1.4, "centre_eV": -6.44, "lower_mark_eV": -9.1, "upper_mark_eV": -2.1}, "Ga 4p": {"electrons_per_atom": 2.9, "centre_eV": -2.84, "lower_mark_eV": -6.7, "upper_mark_eV": -0.5}}, "states_at_the_fermi_level_per_eV_per_atom": 0.33, "mean_states_per_eV_per_atom_in_ranges_from_the_fermi_level": {"−1.5 to 0 eV": 0.52, "−0.3 to 0 eV": 0.35, "0 to 0.3 eV": 0.31, "0 to 1.5 eV": 0.28}, "shares_at_the_fermi_level_percent": {"Ga 4p": 62, "Ni 3d": 16, "Ga 4s": 7, "the rest": 15}, "states_at_the_fermi_level_per_eV_per_atom_of_its_element": {"Ni 3d": 0.38, "Ga 4s": 0.053, "Ga 4p": 0.48}}, "ground_state": {"method": "r²SCAN", "program": "our DFT code", "energy_above_hull_meV_per_atom": 33, "magnetic_order": "none"}, "notes_on_the_results": {"notes": ["Within 1.5 eV of the Fermi level the density of states, per eV and atom and averaged over about 0.1 eV, is highest (0.79) at the lower end of that range. Within 1.5 eV of the Fermi level it is lowest (0.25) at +1.40 eV."]}, "run_times": {"this_property": ["Our DFT code, r²SCAN single point with density of states (14 atoms, 10×10×10 k-mesh, 18×18×18 k-mesh for the density of states): 3.2 min on 16 vCPUs (AMD EPYC)."]}}